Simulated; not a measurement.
{"formula": "Mg2GaNbN4", "space_group": "Pmn2_1", "property": "refractive index and optical absorption", "method": {"name": "r²SCAN by independent particles, moved to HSE06's gap, without excitons, local fields, phonons or spin–orbit coupling", "program": "dft", "known_error": "In our tests on 54 crystals with direct gaps over 1.2 eV, it missed the refractive index measured below the gap by 3% on average, while Abbe numbers were about a quarter too high, and absorption near the edge was often only half the measured."}, "notes": ["Coordinates of k are in the reciprocal axes of the conventional cell.", "The remaining notes are on the crystal's structure and ground state.", "The gap in r²SCAN is typically 20 to 30% too narrow, by our tests."], "values": {"refractive_index_at_long_wavelengths": 2.29, "electronic_permittivity": 5.24, "refractive_index_at_589_nm": 2.37, "refractive_index_at_589_nm_by_polarisation": {"along a": 2.39, "along b": 2.31, "along c": 2.4}, "birefringence_at_long_wavelengths": 0.076, "birefringence_at_589_nm": 0.09, "abbe_number": 23, "onset_of_direct_absorption_at_1_per_μm_eV": 4.55, "onset_above_band_gap_eV": 0.39, "onset_of_direct_absorption_at_10_per_μm_eV": 4.9, "direct_absorption_at_589_nm_per_μm": 0, "efficiency_of_an_ideal_solar_cell_0.5_μm_thick_by_direct_absorption_percent": 0.0}, "structure": {"cell": {"a": 6.632, "b": 5.84, "c": 5.222}, "sites": [["Mg", "4b", 0.2498, 0.1668, 0], ["Ga", "2a", 0, 0.333, 0.4939], ["Nb", "2a", 0, 0.6601, 0.9944], ["N", "2a", 0, 0.3489, 0.1196], ["N", "2a", 0, 0.6484, 0.6242], ["N", "4b", 0.249, 0.8201, 0.0956]], "relaxed_in": "r²SCAN", "starting_structure": "a calculated one from the Alexandria database"}, "ground_state": {"method": "r²SCAN", "program": "dft", "energy_above_hull_meV_per_atom": 60, "magnetic_order": "none"}, "notes_on_the_results": {"notes": ["Every transition is moved up by 0.81 eV, which makes the least direct gap 4.27 eV, as in HSE06. The band gap in HSE06 is 4.16 eV, and without phonons nothing is absorbed between the two.", "The transition across r²SCAN's least direct gap, at a point near k = (0, 0.32, 0), is weak: its Kane energy 2|p|²/m is 0.16 eV, as a mean over polarisations (0.49 along a, 0.00 along b and 0.00 along c). The first transition at that point whose mean Kane energy is 1 eV or more lies 1.32 eV higher.", "Some polarisation reaches 1 per μm at 4.33 eV, and at 4.76 eV all of them do, a spread of 0.43 eV. By axis, it is first reached at 4.33 eV along a, 4.76 eV along b and 4.65 eV along c.", "Up to 11 eV, the mean ε₂, smoothed by 0.1 eV, has a peak of 9.7 at 7.1 eV.", "The onsets share the error of HSE06's gap. In our tests on crystals other than halides to which it gave 4 to 6 eV, HSE06 missed 14 measured band gaps by 0.4 eV on average, nearly always too narrow, and 28 edges of absorption by as much, either way."]}, "run_times": {"this_property": ["HSE06 single point with band energies (16 atoms, 36 k-points, bands at 11 k-points): 24 s on 16 vCPUs (AMD EPYC).", "r²SCAN single point with independent-particle optics (16 atoms, 96 k-points, 48-point k-mesh for the optics, 122 bands, k·p interpolation between the k-points): 50 s on 4 vCPUs (AMD EPYC).", "r²SCAN single point with independent-particle optics (16 atoms, 96 k-points, 1 k-point for the optics, 35 empty bands): 26 s on 4 vCPUs (AMD EPYC).", "Together these used 11 vCPU-minutes."]}}